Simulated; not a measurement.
{"material": "amorphous SiO₂/largely crystalline HfO₂ with an oxide layer of Sm", "family": "dipole layers between amorphous silica and largely crystalline hafnia", "design": {"dopant": "Sm", "codopant": null, "share": 50}, "added_cations_1e14_per_cm2": {"Sm": 7.26}, "method": "Learned potentials made this structure. NEP89 quenched the two films, and PET-MAD relaxed them, and then, with every mass set to 25 u, melted the middle of the stack at 5000 K, held it at 3200 K for 4.5 ps, cooled it to 1400 K in 9 ps and then to 100 K, and relaxed it. r²SCAN in our DFT code at 500 eV (PAW, Γ point, dipole correction) then relaxed it for up to 12 steps, towards 0.12 eV/Å. Atoms tagged 0 stayed where the potentials put them, and those tagged 2 moved as one body. The undoped stacks' and crystalline oxides' values were calculated beforehand in our DFT code, with the same PAW files. A threshold shift is the vacuum step of a blank, which is the same stack with a layer of HfO₂, less this stack's. The learned potential is poor for open 4f shells, so it melted Y in place of Sm, and only the DFT relaxation tells the two apart. There Sm is trivalent, with its 4f electrons held in the core, so their levels are left out of the gap.", "check_against_measurements": "This method missed its check: for six elements, differences between mean shifts were 0.32 V off, where 0.25 was allowed and predicting no change gives 0.44. That supports a large change's direction, and not its size. The other quantities are unchecked. No measured shift was compared for Sm.", "limits": "There is no silicon channel, gate metal or fixed charge, and the layer was put at the interface by hand. The potentials have no explicit long-range electrostatics. PET-MAD's energies favour large dipoles more than r²SCAN's do, so it probably exaggerates differences between layers. The slab's free faces can set its gap. The melt's height is fixed by an assumed volume for each oxide, which the added thickness mostly repeats.", "note": "This is one small glass. Its step scatters from glass to glass by 0.6 to 1.2 V, depending on the layer, so only the mean of many is a prediction. A state's shares are as our DFT code divides it among the atoms, and another division would give other shares.", "caution": "Some of these results are doubtful; see the notes after them.", "zero_of_the_shifts": "The blank only adds HfO₂ to HfO₂, which should shift nothing, yet its vacuum step lies 0.26 ± 0.05 V from that of the stack with no layer, for an unknown cause. So the zero of these shifts is unsure by about that much, and those from the blank were mostly more negative than the measured ones.", "threshold_shift_of_all_cells_V": {"mean": -0.612, "standard_error": 0.08, "cells": 127, "mean_from_the_stack_with_no_layer": -0.344}, "r2SCAN": {"vacuum_step_hafnia_less_silica_eV": -1.314, "slab_gap_eV": 3.675, "highest_filled_state_shares": {"O": 0.94, "Si": 0.0, "Hf": 0.01, "Sm": 0.05}, "lowest_empty_state_shares": {"O": 0.4, "Si": 0.0, "Hf": 0.6, "Sm": 0.0}, "threshold_shift_V": 0.143, "largest_force_left_eV_per_angstrom": 0.295, "dopants": {"Sm": {"effective_coordination_number": 5.54, "oxygen_bond_angstrom": 2.352, "share_of_its_oxygens_on_Si": 0.37, "share_of_its_oxygens_on_Hf": 0.53}}, "Si_O_Si_bridges": 44, "oxygens_on_one_Si": 8, "O_O_bonds": 0}, "structure_from_the_learned_potentials": {"cell_angstrom": [10.5, 10.5, 29.0], "elements": "O O O O O Si Si O O O O O O O Si O O Si O O O Si Si Si Si O O Si O O O Si O Si O O O O O O O Si O O O Si O Si O O Si Si O O Si O Si O O Si Si O O O Si O Si O O Si O Si Hf Hf Hf Hf Hf O O O O Hf O O Hf O Hf Hf Hf O O O O Hf O Hf O O O O O O O O O O O O O O O Hf Hf O Hf O Hf O O O Hf O Hf O O O O Hf O Hf O Hf Hf Hf O O O O O O O O O Hf O O O Sm O O O O O O Sm O Sm Sm O Sm Sm O Sm Sm", "tags": "11101111001111100001111010001011000001101101100001000001001011000110000121212121212221212211122211122221221121121221221211112211111121221221221111111111111111111111", "positions_angstrom": [[4.845, 0.758, 12.077], [2.124, 7.778, 10.636], [2.319, 4.523, 9.896], [6.349, 4.383, 5.672], [6.98, 8.839, 9.342], [2.408, 7.645, 12.315], [2.628, 3.073, 10.56], [3.617, 8.779, 12.485], [3.03, 7.819, 6.024], [0.044, 4.913, 8.402], [10.383, 0.364, 9.755], [9.401, 1.587, 11.911], [7.922, 9.505, 11.828], [7.515, 7.129, 11.308], [3.475, 10.254, 11.886], [4.617, 9.996, 6.192], [5.6, 1.878, 5.678], [1.66, 4.864, 8.459], [2.139, 3.711, 7.426], [2.866, 6.197, 12.77], [5.55, 5.089, 11.186], [6.559, 3.768, 11.117], [2.471, 8.867, 9.429], [7.954, 4.515, 5.936], [6.776, 5.947, 10.494], [3.749, 8.804, 8.373], [10.024, 2.492, 7.358], [2.183, 3.877, 5.805], [6.17, 2.57, 10.094], [4.959, 3.397, 7.751], [1.006, 9.691, 15.727], [10.212, 1.766, 10.562], [3.728, 3.622, 5.376], [8.817, 10.15, 6.072], [9.662, 0.844, 5.34], [1.021, 2.878, 5.21], [1.15, 9.013, 8.371], [5.996, 5.482, 14.314], [6.317, 6.375, 9.034], [2.187, 6.271, 7.863], [1.233, 2.33, 10.765], [3.864, 1.889, 12.929], [5.723, 0.973, 8.151], [9.46, 8.447, 9.833], [2.908, 10.164, 10.366], [6.803, 7.678, 8.223], [1.872, 5.429, 5.397], [10.202, 9.527, 8.855], [5.679, 7.827, 7.054], [2.638, 0.789, 12.869], [5.149, 3.364, 6.124], [10.038, 2.383, 5.73], [9.385, 9.998, 7.573], [8.171, 4.303, 7.552], [5.798, 0.552, 6.569], [3.646, 2.217, 9.617], [9.48, 3.697, 8.3], [8.848, 3.365, 5.19], [9.415, 8.604, 14.651], [4.233, 8.568, 6.859], [8.024, 8.553, 10.598], [9.383, 2.876, 9.68], [7.244, 10.468, 6.189], [8.555, 5.945, 5.42], [9.135, 7.288, 6.139], [3.409, 3.193, 12.027], [5.094, 2.272, 8.901], [8.223, 7.359, 7.498], [0.26, 7.228, 6.316], [1.817, 6.752, 6.352], [8.934, 8.699, 5.337], [0.511, 8.373, 14.834], [0.901, 1.418, 23.374], [4.625, 4.94, 19.712], [3.496, 3.169, 22.289], [10.402, 8.501, 19.642], [8.744, 6.668, 22.266], [3.394, 4.973, 18.137], [2.38, 4.917, 21.994], [5.969, 3.461, 19.368], [7.624, 4.919, 21.981], [10.445, 1.432, 19.473], [4.867, 3.173, 23.762], [7.309, 10.163, 23.799], [6.161, 1.417, 23.385], [9.034, 10.234, 20.134], [3.497, 6.67, 22.286], [2.142, 3.283, 17.768], [8.742, 10.168, 22.265], [2.053, 3.166, 23.81], [1.009, 1.606, 17.522], [3.704, 7.997, 17.906], [6.456, 1.107, 18.809], [6.161, 4.918, 23.382], [10.111, 3.168, 23.741], [0.906, 4.916, 23.376], [9.013, 8.435, 18.171], [3.65, 6.738, 15.668], [8.407, 4.91, 18.149], [4.906, 1.425, 21.804], [4.906, 8.419, 21.802], [7.31, 6.668, 23.797], [2.052, 6.669, 23.803], [3.956, 10.174, 20.004], [7.626, 8.418, 21.978], [10.153, 1.422, 21.784], [3.592, 3.19, 20.231], [8.906, 3.133, 20.057], [10.154, 8.422, 21.786], [5.955, 8.791, 14.507], [8.791, 5.522, 14.551], [6.163, 8.416, 23.381], [5.029, 8.129, 16.056], [7.309, 3.17, 23.799], [0.905, 8.419, 23.374], [3.598, 6.668, 20.266], [3.494, 10.172, 22.285], [4.865, 10.172, 23.757], [6.799, 7.172, 16.581], [2.051, 10.169, 23.806], [7.521, 2.968, 18.236], [9.184, 6.644, 20.066], [4.703, 1.597, 19.612], [6.471, 8.732, 18.904], [10.112, 6.67, 23.74], [4.865, 6.67, 23.762], [0.654, 5.033, 17.849], [4.679, 8.26, 19.639], [7.571, 10.333, 16.52], [2.277, 6.494, 17.239], [9.429, 2.934, 15.551], [10.026, 4.771, 19.557], [8.742, 3.169, 22.266], [7.799, 10.146, 18.443], [2.378, 1.421, 21.991], [10.154, 4.917, 21.788], [1.016, 10.208, 19.363], [2.38, 8.422, 21.993], [4.904, 4.923, 21.803], [2.166, 4.227, 15.925], [10.109, 10.174, 23.739], [7.625, 1.418, 21.988], [8.977, 1.422, 18.051], [7.624, 6.877, 18.336], [7.783, 4.665, 10.489], [7.558, 1.265, 14.332], [6.018, 6.37, 19.393], [7.446, 3.779, 14.58], [1.24, 7.548, 18.629], [4.311, 10.006, 16.391], [6.612, 2.877, 16.511], [1.21, 8.191, 13.322], [0.948, 3.213, 19.565], [3.6, 1.797, 17.943], [7.384, 0.978, 12.254], [6.813, 3.126, 12.529], [7.596, 7.333, 14.227], [2.354, 10.289, 17.444], [4.496, 2.414, 14.29], [10.454, 4.806, 15.669], [9.351, 0.762, 15.608], [0.886, 7.001, 15.73], [5.817, 0.919, 15.656], [3.925, 5.038, 14.228]]}, "structure_after_r2SCAN": {"cell_angstrom": [10.5, 10.5, 29.0], "elements": "O O O O O Si Si O O O O O O O Si O O Si O O O Si Si Si Si O O Si O O O Si O Si O O O O O O O Si O O O Si O Si O O Si Si O O Si O Si O O Si Si O O O Si O Si O O Si O Si Hf Hf Hf Hf Hf O O O O Hf O O Hf O Hf Hf Hf O O O O Hf O Hf O O O O O O O O O O O O O O O Hf Hf O Hf O Hf O O O Hf O Hf O O O O Hf O Hf O Hf Hf Hf O O O O O O O O O Hf O O O Sm O O O O O O Sm O Sm Sm O Sm Sm O Sm Sm", "tags": "11101111001111100001111010001011000001101101100001000001001011000110000121212121212221212211122211122221221121121221221211112211111121221221221111111111111111111111", "positions_angstrom": [[4.822, 0.746, 11.911], [2.219, 7.669, 10.504], [2.295, 4.48, 9.892], [6.349, 4.383, 5.672], [7.02, 8.868, 9.322], [2.472, 7.655, 12.16], [2.573, 3.0, 10.506], [3.798, 8.69, 12.289], [3.03, 7.819, 6.024], [0.044, 4.913, 8.402], [10.273, 0.33, 9.803], [9.359, 1.617, 11.97], [8.286, 9.424, 11.782], [7.552, 7.151, 11.221], [3.492, 10.208, 11.824], [4.617, 9.996, 6.192], [5.6, 1.878, 5.678], [1.66, 4.864, 8.459], [2.139, 3.711, 7.426], [2.679, 6.203, 12.796], [5.471, 5.136, 11.218], [6.445, 3.747, 11.109], [2.464, 8.851, 9.386], [7.954, 4.515, 5.936], [6.732, 5.954, 10.519], [3.749, 8.804, 8.373], [10.024, 2.492, 7.358], [2.183, 3.877, 5.805], [6.055, 2.617, 10.05], [4.959, 3.397, 7.751], [1.474, 10.115, 15.34], [10.132, 1.753, 10.592], [3.728, 3.622, 5.376], [8.817, 10.15, 6.072], [9.662, 0.844, 5.34], [1.021, 2.878, 5.21], [1.15, 9.013, 8.371], [6.534, 5.909, 13.87], [6.289, 6.397, 9.056], [2.187, 6.271, 7.863], [1.176, 2.282, 10.753], [3.896, 1.851, 12.859], [5.723, 0.973, 8.151], [9.521, 8.322, 9.712], [2.796, 10.139, 10.359], [6.803, 7.678, 8.223], [1.872, 5.429, 5.397], [10.202, 9.527, 8.855], [5.679, 7.827, 7.054], [2.69, 0.717, 12.864], [5.149, 3.364, 6.124], [10.038, 2.383, 5.73], [9.385, 9.998, 7.573], [8.171, 4.303, 7.552], [5.798, 0.552, 6.569], [3.548, 2.142, 9.517], [9.48, 3.697, 8.3], [8.848, 3.365, 5.19], [9.804, 9.135, 14.439], [4.233, 8.568, 6.859], [8.126, 8.536, 10.502], [9.346, 2.878, 9.681], [7.244, 10.468, 6.189], [8.555, 5.945, 5.42], [9.135, 7.288, 6.139], [3.39, 3.126, 11.939], [5.024, 2.25, 8.87], [8.223, 7.359, 7.498], [0.26, 7.228, 6.316], [1.817, 6.752, 6.352], [8.934, 8.699, 5.337], [0.876, 8.802, 14.562], [1.476, 1.884, 22.883], [5.216, 5.392, 19.217], [4.07, 3.635, 21.798], [10.956, 9.013, 19.172], [9.318, 7.135, 21.775], [3.986, 5.422, 17.653], [2.954, 5.383, 21.503], [6.57, 3.848, 19.085], [8.199, 5.386, 21.49], [10.992, 1.938, 19.016], [5.441, 3.639, 23.272], [7.883, 10.629, 23.308], [6.735, 1.883, 22.894], [9.597, 10.703, 19.669], [4.071, 7.136, 21.796], [2.739, 3.715, 17.336], [9.316, 10.634, 21.774], [2.627, 3.632, 23.32], [1.565, 2.034, 17.173], [4.422, 8.337, 17.402], [6.893, 1.568, 18.127], [6.736, 5.384, 22.892], [10.685, 3.634, 23.25], [1.48, 5.382, 22.885], [9.607, 8.942, 17.685], [4.12, 7.104, 15.164], [8.991, 5.417, 17.721], [5.48, 1.891, 21.313], [5.481, 8.885, 21.312], [7.884, 7.135, 23.306], [2.626, 7.135, 23.312], [4.547, 10.608, 19.485], [8.2, 8.884, 21.488], [10.727, 1.888, 21.294], [4.122, 3.643, 19.712], [9.493, 3.623, 19.584], [10.728, 8.888, 21.295], [6.396, 9.315, 13.882], [9.445, 5.913, 13.787], [6.737, 8.882, 22.89], [5.519, 8.519, 15.446], [7.884, 3.636, 23.308], [1.479, 8.886, 22.883], [4.173, 7.108, 19.776], [4.069, 10.638, 21.795], [5.44, 10.638, 23.267], [7.299, 7.673, 16.104], [2.625, 10.635, 23.316], [8.097, 3.52, 17.858], [9.833, 7.142, 19.572], [5.259, 2.059, 19.161], [7.144, 9.153, 18.622], [10.686, 7.136, 23.25], [5.44, 7.136, 23.272], [1.304, 5.512, 17.327], [5.3, 8.679, 19.155], [8.004, 10.614, 16.132], [2.853, 6.979, 16.817], [10.113, 3.376, 14.985], [10.632, 5.269, 19.03], [9.317, 3.635, 21.775], [8.332, 10.618, 17.999], [2.952, 1.887, 21.5], [10.728, 5.383, 21.297], [1.571, 10.735, 19.103], [2.955, 8.888, 21.502], [5.478, 5.389, 21.312], [2.883, 4.424, 15.457], [10.684, 10.64, 23.249], [8.199, 1.884, 21.497], [9.469, 1.91, 17.582], [8.206, 7.385, 17.81], [7.699, 4.649, 10.544], [7.861, 1.741, 14.265], [6.602, 6.782, 18.845], [8.066, 4.13, 14.106], [1.911, 8.302, 18.046], [4.759, 10.308, 15.892], [7.148, 3.666, 16.185], [1.35, 8.509, 12.993], [1.501, 3.709, 19.117], [4.252, 2.242, 17.423], [7.264, 0.768, 12.46], [6.647, 3.109, 12.512], [8.142, 7.73, 13.68], [2.85, 10.592, 17.096], [4.584, 2.416, 14.156], [11.298, 5.223, 14.736], [9.863, 1.119, 15.144], [1.349, 7.463, 15.407], [6.139, 1.556, 15.754], [4.464, 5.164, 13.801]]}, "notes_on_the_results": {"known_limit": "Where our DFT code holds a lanthanide's 4f shell in the core, it uses pslibrary's PAW files with an added f projector. That projector was set by agreement with VASP, so a repeat in VASP isn't wholly independent. "}, "run_times": ["melt and quench of 2 cells with the learned potential PET-MAD, 64 runs (164 atoms): 2,172 to 5,386 s each on 4 vCPUs (AMD EPYC, Intel Xeon).", "r²SCAN relaxation in our DFT code, 128 runs (164 atoms): 154 to 1,190 s each on 16 vCPUs (AMD EPYC, Intel Xeon).", "HSE06 single point in our DFT code, 4 runs (164 atoms): 457 to 624 s each on 16 vCPUs (AMD EPYC)."]}